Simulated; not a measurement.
{"formula": "Mg14CoFeO16", "space_group": "P4/mmm", "property": "relaxed structure and formation energy", "method": {"name": "r²SCAN+U (U = 2.3 eV on Co and 2.5 eV on Fe)", "program": "dft", "known_error": "On oxides and halides with a U in our tests, it missed measured formation enthalpies by 0.03 eV per atom and volumes by 1% on average. Its competing phases and elements may have used any of our builds. Put on one zero, their energies agreed within 0.13 meV per atom in nine of ten, but about one magnetic run in fifty ended in another state."}, "notes": ["A learned potential took the relaxation's first steps, and DFT finished it. No distortion of lower symmetry was looked for, except any that an order of spins or orbitals brings, so the crystal may be unstable against one.", "The hull is built from a list of measured and predicted phases of these elements, in the same method. Most of those were relaxed by a learned potential and then loosely by DFT, which in a few left the potential's cell as it was.", "The energies of the metals with a U, and of O₂, F₂ and Cl₂, each have a shift that is fitted to measured formation enthalpies.", "A label such as Mg1 counts that element's sites, in the structure's order.", "The formation energy is relative to hcp Mg, Co's fitted energy, Fe's fitted energy and O₂'s fitted energy.", "Our list of phases has no other structure of this formula, so none was compared.", "The relaxed crystal is itself among the listed phases, one from the Materials Project.", "In our tests on oxides, the gap in r²SCAN with a U missed measured ones by 0.5 eV on average, and was about as often too wide as too narrow.", "r²SCAN+U can choose the wrong magnetic order, or give one to a crystal that really has none."], "caution": "Some of these results are doubtful; see the notes after them.", "values": {"formation_energy_eV_per_atom": -2.83, "energy_above_hull_meV_per_atom": 11, "band_gap_eV": 2.47, "density_g_per_cm3": 3.93, "volume_Å3_per_atom": 9.38, "magnetic_order": "antiferromagnetic", "kind_of_order_is_decided_in_this_method": true, "net_moment_μB_per_formula_unit": 0.0, "dimensions_of_bonding": 3, "is_polar": false, "nearest_neighbours_Å": {"Mg–O": 2.06, "Co–O": 2.1, "Fe–O": 2.1}, "neighbours": {"Mg1, Mg2, Mg3 and Mg4": "6 O at 2.06 to 2.14 Å [MgO₆ octahedron]", "Co": "6 O (2 at 2.10 and 4 at 2.13 Å) [CoO₆ octahedron]", "Fe": "6 O (2 at 2.10 and 4 at 2.16 Å) [FeO₆ octahedron]", "O1": "2 Co at 2.10 Å and 4 Mg at 2.11 Å", "O2": "2 Fe at 2.10 Å and 4 Mg at 2.14 Å", "O3 and O4": "6 Mg at 2.09 to 2.12 Å", "O5": "5 Mg (1 at 2.09, 2 at 2.10 and 2 at 2.11 Å) and 1 Co at 2.13 Å", "O6": "5 Mg (1 at 2.06, 2 at 2.10 and 2 at 2.11 Å) and 1 Fe at 2.16 Å"}, "shortest_distances_of_other_pairs_Å": {"Mg–Mg": 2.96, "Mg–Co": 2.98, "Mg–Fe": 2.99}, "lowest_mixture_of_other_formulas": [{"formula": "MgO", "space_group": "Fm-3m", "share_of_atoms": 0.75, "formation_energy_eV_per_atom": -3.047, "structure_is_from": "the Materials Project"}, {"formula": "Mg3CoO4", "space_group": "Pm-3m", "share_of_atoms": 0.125, "formation_energy_eV_per_atom": -2.597, "structure_is_from": "the Materials Project"}, {"formula": "MgFe2O4", "space_group": "P4_122", "share_of_atoms": 0.109, "formation_energy_eV_per_atom": -2.111, "structure_is_from": "the Materials Project"}, {"formula": "Co", "share_of_atoms": 0.016}], "energy_above_that_mixture_meV_per_atom": 11}, "structure": {"cell": {"a": 8.451, "c": 4.203}, "sites": [["Mg", "2e", 0, 0.5, 0.5], ["Mg", "4k", 0.25, 0.25, 0.5], ["Mg", "4l", 0.2495, 0, 0], ["Mg", "4n", 0.2473, 0.5, 0], ["Co", "1b", 0, 0, 0.5], ["Fe", "1d", 0.5, 0.5, 0.5], ["O", "1a", 0, 0, 0], ["O", "1c", 0.5, 0.5, 0], ["O", "2f", 0, 0.5, 0], ["O", "4j", 0.2502, 0.2502, 0], ["O", "4m", 0.2523, 0, 0.5], ["O", "4o", 0.2441, 0.5, 0.5]], "relaxed_in": "r²SCAN+U (U = 2.3 eV on Co and 2.5 eV on Fe)", "before_relaxation": {"source": "a calculated one from the Materials Project", "space_group": "P4/mmm", "cell": {"a": 8.551, "c": 4.246}, "sites": [["Mg", "2e", 0, 0.5, 0.5], ["Mg", "4k", 0.2467, 0.2467, 0.5], ["Mg", "4l", 0.2482, 0, 0], ["Mg", "4n", 0.2477, 0.5, 0], ["Co", "1b", 0, 0, 0.5], ["Fe", "1d", 0.5, 0.5, 0.5], ["O", "1a", 0, 0, 0], ["O", "1c", 0.5, 0.5, 0], ["O", "2f", 0, 0.5, 0], ["O", "4j", 0.2505, 0.2505, 0], ["O", "4m", 0.2583, 0, 0.5], ["O", "4o", 0.2514, 0.5, 0.5]]}}, "notes_on_the_results": {"notes": ["Through its 6 O, each Mg shares edges with 10 to 12 Mg, 0 to 2 Co and 0 to 2 Fe, and corners with 2 to 6 Mg (Mg–O–Mg 177 to 180°), 0 to 2 Co and 0 to 2 Fe. Through its 6 O, Co shares edges with 12 Mg, and corners with 4 Mg and 2 Co (Co–O–Co 180°). Through its 6 O, Fe shares edges with 12 Mg, and corners with 4 Mg and 2 Fe (Fe–O–Fe 180°).", "The lowest calculated mixture of competing phases rests on the fitted energy of Co, with which that metal's compounds are usually off by 0.1 eV for each of its atoms, and seldom by over 0.3. Alloys and other metal-rich compounds of Co are left out in r²SCAN+U, and one of them might lower the mixture.", "Occupations of the d shells' natural orbitals, out of 1 for each spin, with U = 2.3 eV on Co and 2.5 eV on Fe: Co, majority 1.00 × 4, 0.99 and minority 0.99 × 2, 0.14, 0.13, 0.05; Fe, majority 1.00 × 4, 0.99 and minority 0.99, 0.14, 0.10, 0.04 × 2.", "The electrons with a U may settle in several states, and this is the lowest that a search found in this cell. The orbitals with a U have less symmetry than the starting structure, and the atoms were free to follow.", "Whether the band gap is direct is left open, since the calculated cell, of 64 atoms, is nearly 32 copies of a smaller one, whose bands it folds together."]}, "run_times": {"relaxation_and_ground_state": ["The learned potential PET-OMat, first guess at the structure, which DFT may not use (32 atoms): 13 s on 4 vCPUs (AMD EPYC).", "r²SCAN+U single point (32 atoms, 32 k-points, spin-polarised): 66 s on 4 vCPUs (AMD EPYC).", "r²SCAN+U search for the lowest filling of the orbitals, 2 runs (spin-polarised, light settings): 72 s (64 atoms, 4 k-points) and 7.5 min (32 atoms, 8 k-points) on 4 vCPUs (AMD EPYC).", "r²SCAN+U single point, 4 runs (32 atoms): from 11 s (24 k-points, light settings) to 71 s (24 k-points, spin-polarised, light settings) on 4 vCPUs (AMD EPYC), summing to 2.6 min.", "r²SCAN+U single point, 12 runs (spin-polarised): from 13 s (32 atoms, 32 k-points, light settings) to 55 s (128 atoms, 8 k-points, light settings) on 16 vCPUs (AMD EPYC), summing to 5.2 min.", "r²SCAN+U relaxation, 4 runs (spin-polarised): from 39 s (32 atoms, 32 k-points, 5 steps) to 3.8 min (64 atoms, 80 k-points, 5 steps) on 16 vCPUs (AMD EPYC), summing to 6.7 min.", "r²SCAN+U single point with band energies, 2 runs (64 atoms, 80 k-points, spin-polarised): 86 s (bands at 48 k-points) and 1.9 min (bands at 65 k-points) on 16 vCPUs (AMD EPYC).", "Together these used 4.9 vCPU-hours."]}}